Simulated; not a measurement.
{"formula": "Pd2Sb", "space_group": "Cmc2_1", "property": "optical response and colour of a metal", "method": {"name": "r²SCAN", "program": "our DFT code", "known_error": "In our tests on 21 metals, its reflectance near 633 nm missed the measured one by 4 percentage points in the median, but by 19 to 28 in copper, TiN and AuAl₂, and in an earlier test by 38 in VN."}, "notes": ["The spectrum is that of independent particles, without local fields or spin–orbit coupling. The free electrons' damping isn't calculated, but taken as 0.1 eV. The transitions between bands are smeared by 0.1 eV, and their lifetimes, which would smooth peaks and dips, are left out.", "A reflectance is a flat surface's at normal incidence, and the colour is that of its mirror reflection in daylight. They and ε are means over polarisations. The film is free-standing and has that mean ε, and the sunlight is AM1.5G. The sphere is far smaller than the wavelength, and a value for a range is a mean over photon energy.", "The lowest plasmon is taken as the first energy at which ε₁ rises through zero with an ε₂ under 2, or under 5 if that zero is sharp. The strongest peak of energy loss can lie far higher. Over 8 eV ε₁ often grazes zero, so the plasmon can be many eV wide, and another zero could have counted. Its energy hasn't been tested against measurement."], "values": {"unscreened_plasma_energy_of_free_electrons_eV": 3.15, "least_unscreened_plasma_energy_over_polarisations_eV": 2.96, "polarisation_of_plasmon_and_onset": "along a", "lowest_plasmon_eV": 14.15, "interband_onset_eV": null, "reflectance_percent": {"450 nm": 52, "550 nm": 56, "633 nm": 61, "650 nm": 62}, "permittivity_at_633_nm": {"ε1": -6.8, "ε2": 19}, "interband_ε2": {"0.5 eV": 64, "0.75 eV": 58, "1 eV": 46, "1.25 eV": 40, "1.5 eV": 30, "2 eV": 18, "3 eV": 10, "5 eV": 7.1}, "plasmonic_quality_−ε1/ε2_at_633_nm": 0.36, "colour_CIELAB": {"L*": 80, "a*": 2, "b*": 4, "C*": 5}, "sunlight_absorbed_by_an_opaque_piece_percent": 39, "daylight_through_a_10_nm_film_percent": 27, "width_of_hyperbolic_range_eV": 0.0, "absorption_of_a_small_sphere_in_water_um2_per_um3": {"400 to 700 nm": 19, "700 to 1350 nm": 4.3}, "mean_interband_ε2_from_800_to_2500_nm": 46}, "structure": {"cell": {"a": 3.459, "b": 17.542, "c": 6.958}, "sites": [["Pd", "4a", 0, 0.0384, 0], ["Pd", "4a", 0, 0.1752, 0.3969], ["Pd", "4a", 0, 0.3298, 0.5506], ["Pd", "4a", 0, 0.4135, 0.1772], ["Sb", "4a", 0, 0.2048, 0.7768], ["Sb", "4a", 0, 0.4426, 0.806]], "relaxed_in": "r²SCAN", "starting_structure": "a calculated one from the Materials Project"}, "ground_state": {"method": "r²SCAN", "program": "our DFT code", "energy_above_hull_meV_per_atom": 0, "magnetic_order": "none"}, "notes_on_the_results": {"notes": ["The free electrons' plasma energy is 3.15 eV (3.4 along a, 3.0 along b and 3.0 along c). The plasmon is given for light polarised along a, where the crystal conducts best. That polarisation's ε₁ first rises through zero at 3.59 eV, but with an ε₂ of 7.1 that is too damped to count as a plasmon. The lowest zero that is sharp, or has little loss, is the plasmon at 14.15 eV.", "For light polarised along a, the ε₂ of the transitions between bands is already over 1 at 0.3 eV, the lowest energy that is looked at, so no onset is given. A clear window, in which it stays under 1 just above the plasmon, is looked for only where the plasmon lies under 5 eV.", "At 633 nm, depending on the polarisation, it reflects 62% along a, 58% along b and 63% along c, a contrast of 4 points by the unrounded values.", "The absorption of a small sphere of it in water has no strong, clear peak between 0.5 and 5 eV, but rises to 57 μm² per μm³ by 5 eV. The sphere's plasmon needs ε₁ near −3.5 and a small ε₂.", "From 3.50 eV to 5.74 eV, ε₁ is negative for one polarisation and positive for another, and that is the widest of several such stretches. But to count as hyperbolic it has to be larger in size than ε₂ in both, and no such range is 0.05 eV wide. Within that stretch it comes nearest at 3.89 eV, where ε is 0.54 + 8.0i along a, −1.5 + 9.8i along b and 1.4 + 8.8i along c.", "The remaining notes are on the crystal's structure and ground state.", "An estimate puts this formula's other structure higher. It rests on a stored DFT result in ABINIT's r²SCAN, shifted by a fit to the scale of our DFT code's r²SCAN. Only the shift depends on a structure that a learned potential relaxed."]}, "run_times": {"this_property": ["Our DFT code, r²SCAN single point with independent-particle optics (12 atoms, 320 k-points, 103 empty bands): 98 min on 4 vCPUs (AMD EPYC)."]}}